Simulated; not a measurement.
{"formula": "Ni3Sb2S2", "space_group": "I2_13", "property": "relaxed structure and formation energy", "method": {"name": "r²SCAN", "program": "dft", "known_error": "On compounds other than oxides and halides in our tests, it missed measured formation enthalpies by 0.06 eV per atom and volumes by 1.6% on average. Its competing phases and elements may have used any of our builds. Put on one zero, their energies agreed within 0.13 meV per atom in nine of ten, but about one magnetic run in fifty ended in another state."}, "notes": ["A learned potential took the relaxation's first steps, and DFT finished it. No distortion of lower symmetry was looked for, except any that an order of spins or orbitals brings, so the crystal may be unstable against one.", "The values with spin–orbit coupling rest on a further run, with no atom moved. All the others leave it out.", "The hull is built from a list of measured and predicted phases of these elements, in the same method. Most of those were relaxed by a learned potential and then loosely by DFT, which in a few left the potential's cell as it was.", "In our tests the cohesive energies of 22 transition metals missed by 0.4 eV per atom on average, and a compound carries its elements' errors in proportion.", "The states at the Fermi level are averaged over about 0.1 eV."], "values": {"formation_energy_eV_per_atom": -0.327, "energy_above_hull_meV_per_atom": 35, "cohesive_energy_eV_per_atom": 3.89, "band_gap_eV": 0.0, "states_at_fermi_level_per_eV_per_atom": 0.27, "unenhanced_sommerfeld_coefficient_mJ_per_K2_per_mol_of_atoms": 0.63, "density_g_per_cm3": 6.69, "volume_Å3_per_atom": 17.16, "magnetic_order": "none", "formation_energy_with_spin_orbit_eV_per_atom": -0.324, "band_gap_with_spin_orbit_eV": 0.0, "states_at_fermi_level_with_spin_orbit_per_eV_per_atom": 0.27, "dimensions_of_bonding": 3, "is_polar": false, "nearest_neighbours_Å": {"Ni–S": 2.16, "Ni–Sb": 2.62}, "neighbours": {"Ni": "2 S at 2.16 Å (178° apart) and 4 Sb (2 at 2.62 and 2 at 2.82 Å)", "Sb": "6 Ni (3 at 2.62 and 3 at 2.82 Å) and 1 S at 3.19 Å [3 more S at 3.35 Å]", "S": "3 Ni at 2.16 Å and 1 Sb at 3.19 Å"}, "shortest_distances_of_other_pairs_Å": {"Ni–Ni": 2.95, "Sb–Sb": 3.75}, "lowest_mixture_of_other_formulas": [{"formula": "NiSbS", "space_group": "P2_13", "share_of_atoms": 0.429, "formation_energy_eV_per_atom": -0.35, "structure_is_from": "the Materials Project"}, {"formula": "NiS", "space_group": "P6_3/mmc", "share_of_atoms": 0.286, "formation_energy_eV_per_atom": -0.486}, {"formula": "NiSb", "space_group": "P6_3/mmc", "share_of_atoms": 0.286, "formation_energy_eV_per_atom": -0.255, "structure_is_from": "the Materials Project"}], "energy_above_that_mixture_meV_per_atom": 35}, "structure": {"cell": {"a": 7.833}, "sites": [["Ni", "12b", 0.2796, 0, 0.25], ["Sb", "8a", 0.0106, 0.0106, 0.0106], ["S", "8a", 0.2751, 0.2751, 0.2751]], "relaxed_in": "r²SCAN", "before_relaxation": {"source": "a calculated one, made by putting other elements into a structure from the Materials Project or the Crystallography Open Database and relaxing it with the learned potential PET-OMat", "space_group": "I2_13", "cell": {"a": 7.854}, "sites": [["Ni", "12b", 0.2728, 0, 0.25], ["Sb", "8a", 0.0094, 0.0094, 0.0094], ["S", "8a", 0.2762, 0.2762, 0.2762]]}}, "notes_on_the_results": {"notes": ["The formation energy is relative to ferromagnetic fcc Ni, rhombohedral Sb and orthorhombic S₈.", "Another structure of this formula, one built by analogy with a form of Ni₃Bi₂S₂, in space group C2/m, lies 6 meV per atom below the crystal. That structure has a formation energy of −0.333 eV per atom and 17.3 Å³ per atom, and is listed with 14 atoms in its primitive cell. On its own mesh of k-points, that structure's gap is zero in r²SCAN.", "The relaxed crystal is itself among the listed phases, one built by analogy with a form of Ni₃Bi₂S₂.", "No lower state came from starting with parallel spins.", "Its electrons could fill whole bands, but these overlap the next by at least 1.87 eV."]}, "run_times": {"relaxation_and_ground_state": ["The learned potential PET-OMat, first guess at the structure, which DFT may not use (14 atoms): 7 s on 4 vCPUs (AMD EPYC).", "r²SCAN single point, 5 runs (14 atoms): from 8 s (6×6×6 k-mesh, light settings) to 91 s (8×8×8 k-mesh) on 4 vCPUs, summing to 2.8 min.", "r²SCAN relaxation (14 atoms, 6×6×6 k-mesh, 6 steps): 23 s on 4 vCPUs (Intel Xeon Platinum 8488C).", "r²SCAN single point with band energies (14 atoms, 6×6×6 k-mesh, bands at 57 k-points): 25 s on 4 vCPUs (AMD EPYC 9R45).", "r²SCAN single point with density of states (14 atoms, 5×5×5 k-mesh, 10×10×10 k-mesh for the density of states): 19 s on 4 vCPUs (AMD EPYC 9R45).", "r²SCAN+SOC single point with density of states (14 atoms, 5×5×5 k-mesh, 10×10×10 k-mesh for the density of states): 1.7 min on 4 vCPUs (Intel Xeon 6975P-C).", "Together these used 23 vCPU-minutes."]}}